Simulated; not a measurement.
{"formula": "TlAc3O6", "space_group": "Cmc2_1", "property": "Bader charges", "method": {"name": "r²SCAN, with Bader's analysis of the density", "program": "our DFT code", "known_error": "In our tests on over 100 crystals, our DFT code's and VASP's mean charges of an element differed by 0.01 e in the median, and by about 0.3 e at most, in perchlorates, where our DFT code's match a calculation with all the electrons."}, "notes": ["Sites are numbered by element in the order of the structure's list, and are given only where an element's atoms differ by 0.05 e or more.", "A Bader charge is not an oxidation state: in a salt it's usually smaller, and in an alloy it also counts how the atoms share the space.", "Our own script averages the atoms' charges, and gives any maximum of the density on a bond between two like atoms of a non-metal or metalloid to those atoms.", "The values leave out spin–orbit coupling.", "The remaining notes are on the crystal's structure and ground state.", "The gap in r²SCAN is typically 20 to 30% too narrow, by our tests.", "With spin–orbit coupling a gap in r²SCAN is usually too narrow, so it needn't be nearer the real one than the gap without."], "values": {"mean_charges_e": {"Tl": 1.36, "Ac": 2.26, "O": -1.36}, "charges_of_unlike_sites_e": {"O1": -1.28, "O2": -1.26, "O3": -1.46, "O4": -1.34}, "mean_basin_volumes_Å3": {"Tl": 20.7, "Ac": 22.2, "O": 16.0}}, "structure": {"cell": {"a": 9.831, "b": 12.345, "c": 6.052}, "sites": [["Tl", "4a", 0, 0.1811, 0], ["Ac", "4a", 0, 0.3964, 0.4351], ["Ac", "8b", 0.1972, 0.1079, 0.4777], ["O", "4a", 0, 0.0295, 0.1796], ["O", "4a", 0, 0.2186, 0.6606], ["O", "8b", 0.159, 0.4872, 0.7087], ["O", "8b", 0.1588, 0.2629, 0.1959]], "relaxed_in": "r²SCAN", "starting_structure": "a calculated one from the Alexandria database"}, "ground_state": {"method": "r²SCAN", "program": "our DFT code", "energy_above_hull_meV_per_atom": 0, "magnetic_order": "none"}, "run_times": {"this_property": ["Our DFT code, r²SCAN single point with Bader charges (20 atoms, 96 k-points): 2.0 min on 4 vCPUs (Intel Xeon)."]}}